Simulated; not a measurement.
{"formula": "Ag2CdGeS4", "space_group": "Pmn2_1", "property": "Pockels effect", "method": {"name": "r²SCAN perturbation theory for χ⁽²⁾, the Raman tensors, the Born charges and the vibrations at Γ, in a clamped cell at 0 K and at low optical frequency", "program": "The DFT code, with our own scripts for combining those by Veithen, Gonze and Ghosez's formula", "known_error": "In our tests on three crystals whose gaps in r²SCAN are under 1.5 eV, CdSe's r was 0.9 times the measured one, GaAs's 1.4 times, and CuCl's had the wrong sign."}, "notes": ["r is in Voigt's notation, with x, y and z along a, b and c. Symmetry gives the entries that aren't listed, and all change sign in the inverted crystal.", "Each largest value is over all polarisations of the light and directions of the field. The field's sense, which isn't given, is the one that makes r positive, and its parts' signs follow that.", "A field E changes the refractive index n by −n³rE/2.", "The remaining notes are on the crystal's structure and ground state.", "r²SCAN puts Cu's and Ag's filled d levels too high, so such a compound's gap is typically 0.6 to 1.1 eV too narrow, and can close."], "caution": "Some of these results are doubtful; see the notes after them.", "structure": {"cell": {"a": 7.785, "b": 7.102, "c": 6.654}, "sites": [["Ag", "4b", 0.2411, 0.1729, 0], ["Cd", "2a", 0, 0.3583, 0.4805], ["Ge", "2a", 0, 0.6739, 0.9847], ["S", "2a", 0, 0.3818, 0.8652], ["S", "2a", 0, 0.6802, 0.3191], ["S", "4b", 0.2318, 0.8313, 0.8779]], "relaxed_in": "r²SCAN", "starting_structure": "a calculated one from the Materials Project"}, "values": {"largest_r_pm_per_V": 4.29, "largest_n3r_pm_per_V": 71.0, "largest_n3r_over_the_permittivity_along_the_field_pm_per_V": 7.49, "of_the_largest_r": {"light_polarised": "along c", "field": "along c", "electrons_part_pm_per_V": 2.8, "ions_part_pm_per_V": 1.49, "clamped_permittivity_along_the_field": 9.49, "vibrations_that_give_most": [{"frequency_cm-1": 221, "part_pm_per_V": 1.2, "kinetic_energy": "87% on S"}, {"frequency_cm-1": 377, "part_pm_per_V": -0.36, "kinetic_energy": "71% on S and 29% on Ge"}, {"frequency_cm-1": 253, "part_pm_per_V": 0.32, "kinetic_energy": "81% on S and 11% on Ge"}]}, "r_pm_per_V": {"r33": -4.29, "r23": 2.24, "r42": 1.66, "r51": 1.22, "r13": 0.94}, "electrons_parts_pm_per_V": {"r33": -2.8, "r23": 1.01, "r42": 0.98, "r51": 0.09, "r13": 0.09}, "ions_parts_pm_per_V": {"r33": -1.49, "r23": 1.23, "r42": 0.68, "r51": 1.14, "r13": 0.84}, "refractive_indices_for_light_polarised": {"along a": 2.46, "along b": 2.512, "along c": 2.549}}, "ground_state": {"method": "r²SCAN", "program": "dft", "energy_above_hull_meV_per_atom": 0, "magnetic_order": "none"}, "notes_on_the_results": {"notes": ["The electrons' response keeps r²SCAN's own gap, which is about 1.1 eV on its k-mesh, though a mesh can miss the band edges. The cell is clamped, as above its acoustic resonances, so the part that a piezoelectric strain adds is left out.", "The product n³r is largest for about the same light and field as r.", "The ratio of n³r to the clamped permittivity along the field is largest for about the same light and field as r.", "The k-points, the basis and the real-space grids leave an error of up to about 10% of the largest entry of χ⁽²⁾ or of the Raman tensors. That is the program's own bound, whose part from the k-points was 2 to 25 times the true error in our tests."]}, "run_times": {"this_property": ["r²SCAN DFPT Raman tensors and χ⁽²⁾ with their ground state (16 atoms, 48 k-points, 8×8×8 k-mesh for the field's response in a reduced basis): 76 min on 16 vCPUs (AMD EPYC).", "r²SCAN DFPT Γ-point phonons, permittivity and Born charges with their ground state (16 atoms, 72 k-points, 10×10×10 k-mesh for the field's response in a reduced basis): 13 min on 16 vCPUs (AMD EPYC).", "Together these used 24 vCPU-hours."]}}